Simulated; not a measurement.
{"formula": "Pd2SnGe", "space_group": "P2_1/c", "property": "electric field gradients and quadrupole couplings", "method": {"name": "r²SCAN", "program": "our DFT code", "known_error": "In our tests on 74 crystals, 83 quadrupole couplings of various elements lay typically 10% from the measured ones, and within 25% four times in five, though small ones can be far off."}, "notes": ["The gradients are for atoms at rest. Vzz is the tensor's principal value of largest size. A coupling is the size of eQVzz/h, for the isotope's tabulated quadrupole moment Q (Stone, IAEA, INDC(NDS)-0833, 2021). A site's number counts its element's sites in the structure's order.", "Spin–orbit coupling is left out, which can move the gradients at and beside Sn. In our tests it moved some heavy elements' by next to nothing, and Bi's in Bi₂Se₃ by over half."], "caution": "Some of these results are doubtful; see the notes after them.", "values": {"sites": {"Pd1": {"Vzz_1e21_V_per_m2": 2.39, "asymmetry": 0.59, "isotope": "105Pd", "quadrupole_coupling_size_MHz": 38.1, "highest_NQR_line_MHz": 10.8}, "Pd2": {"Vzz_1e21_V_per_m2": -3.07, "asymmetry": 0.83, "isotope": "105Pd", "quadrupole_coupling_size_MHz": 48.9, "highest_NQR_line_MHz": 13.3}, "Sn": {"Vzz_1e21_V_per_m2": 7.5, "asymmetry": 0.78}, "Ge": {"Vzz_1e21_V_per_m2": -7.09, "asymmetry": 0.22, "Vzz_axis": "towards a neighbouring Pd", "isotope": "73Ge", "quadrupole_coupling_size_MHz": 33.6, "highest_NQR_line_MHz": 5.58}}}, "structure": {"cell": {"a": 7.398, "b": 6.485, "c": 5.934, "beta": 90.14}, "sites": [["Pd", "4e", 0.1048, 0.1919, 0.4973], ["Pd", "4e", 0.346, 0.7009, 0.0084], ["Sn", "4e", 0.3769, 0.095, 0.1991], ["Ge", "4e", 0.1191, 0.5666, 0.3123]], "relaxed_in": "r²SCAN", "starting_structure": "a calculated one from the Alexandria database"}, "ground_state": {"method": "r²SCAN", "program": "our DFT code", "energy_above_hull_meV_per_atom": 5, "magnetic_order": "none"}, "notes_on_the_results": {"notes": ["By Löwdin's projections, Ge's p orbital along the axis of Vzz holds 0.99 electrons, and the two across it 0.87 each on average. These counts move charge from anions to cations, so they compare only between sites with like neighbours, and to about 0.03 electron. In our tests an imbalance of under 0.2 electron followed the gradient poorly.", "The gradient at Pd1 and Pd2 is what is left of large parts that cancel. In our repeats of gradients over 0.3 × 10²¹ V/m² that passed our other checks, our DFT code's and VASP's sizes differed by over a quarter at 3 of 36 sites of Pd and 12 of 55 of Pt.", "At Pd1, Pd2 and Sn, a coarser mesh of k-points may change the gradient by up to a quarter, or by 0.04 × 10²¹ V/m² where it is small.", "Where the asymmetry is near 1, Vzz's sign and axis say little."]}, "run_times": {"this_property": ["Our DFT code, r²SCAN single point with electric field gradients, 2 runs (16 atoms): 19 s (300 k-points) and 40 s (672 k-points) on 16 vCPUs (AMD EPYC).", "Our DFT code, r²SCAN single point (16 atoms, 300 k-points): 27 s on 16 vCPUs (AMD EPYC).", "Together these used 23 vCPU-minutes."]}}